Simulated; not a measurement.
{"formula": "K2Mg2InCl7", "space_group": "I4/mmm", "property": "electric field gradients and quadrupole couplings", "method": {"name": "r²SCAN+rVV10", "program": "dft", "known_error": "In our tests on 74 crystals, 83 quadrupole couplings of various elements lay typically 10% from the measured ones, and within 25% four times in five, though small ones can be far off."}, "notes": ["The gradients are for atoms at rest. Vzz is the tensor's principal value of largest size. A coupling is the size of eQVzz/h, for the isotope's tabulated quadrupole moment Q (Stone, IAEA, INDC(NDS)-0833, 2021). A site's number counts its element's sites in the structure's order.", "Spin–orbit coupling is left out, which can move the gradients at and beside In. In our tests it moved some heavy elements' by next to nothing, and Bi's in Bi₂Se₃ by over half.", "The remaining notes are on the crystal's structure and ground state.", "The gap of a halide in r²SCAN+rVV10 is typically 25 to 35% too narrow, by our tests."], "structure": {"cell": {"a": 4.922, "c": 25.278}, "sites": [["K", "4e", 0, 0, 0.182], ["Mg", "4e", 0, 0, 0.4001], ["In", "2a", 0, 0, 0], ["Cl", "2b", 0, 0, 0.5], ["Cl", "4e", 0, 0, 0.3031], ["Cl", "8g", 0, 0.5, 0.0967]], "relaxed_in": "r²SCAN+rVV10", "starting_structure": "a calculated one from the Alexandria database"}, "values": {"sites": {"K": {"Vzz_1e21_V_per_m2": -0.88, "asymmetry": 0.0, "isotope": "39K", "quadrupole_coupling_size_MHz": 1.28, "highest_NQR_line_MHz": 0.64}, "Mg": {"Vzz_1e21_V_per_m2": -0.25, "asymmetry": 0.0, "isotope": "25Mg", "quadrupole_coupling_size_MHz": 1.19, "highest_NQR_line_MHz": 0.358}, "In": {"Vzz_1e21_V_per_m2": 0.4, "asymmetry": 0.0, "isotope": "115In", "quadrupole_coupling_size_MHz": 7.55, "highest_NQR_line_MHz": 1.26}, "Cl1": {"Vzz_1e21_V_per_m2": 6.62, "asymmetry": 0.0, "Vzz_axis": "along c (towards a neighbouring Mg)", "isotope": "35Cl", "quadrupole_coupling_size_MHz": 13.1, "highest_NQR_line_MHz": 6.54}, "Cl2": {"Vzz_1e21_V_per_m2": 4.08, "asymmetry": 0.0, "Vzz_axis": "along c (towards a neighbouring Mg)", "isotope": "35Cl", "quadrupole_coupling_size_MHz": 8.07, "highest_NQR_line_MHz": 4.03}, "Cl3": {"Vzz_1e21_V_per_m2": 6.87, "asymmetry": 0.12, "Vzz_axis": "at right angles to c (towards a neighbouring Mg)", "isotope": "35Cl", "quadrupole_coupling_size_MHz": 13.6, "highest_NQR_line_MHz": 6.8}}}, "ground_state": {"method": "r²SCAN+rVV10", "program": "dft", "energy_above_hull_meV_per_atom": 30, "magnetic_order": "none"}, "notes_on_the_results": {"notes": ["By Löwdin's projections, Cl1's p orbital along the axis of Vzz holds 1.88 electrons, and the two across it 1.90 each on average; Cl2's p orbital along the axis of Vzz holds 1.89 electrons, and the two across it 1.95 each on average; Cl3's p orbital along the axis of Vzz holds 1.88 electrons, and the two across it 1.93 each on average. These counts move charge from anions to cations, so they compare only between sites with like neighbours, and to about 0.03 electron. In our tests an imbalance of under 0.2 electron followed the gradient poorly."]}, "run_times": {"this_property": ["r²SCAN+rVV10 single point with electric field gradients (12 atoms, 128 k-points): 26 s on 4 vCPUs (Intel Xeon).", "r²SCAN+rVV10 single point (12 atoms, 128 k-points): 29 s on 4 vCPUs (Intel Xeon).", "Together these used 3.7 vCPU-minutes."]}}